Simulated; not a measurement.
{"formula": "Ti3CAsN", "space_group": "P-3m1", "property": "orbital make-up of the electronic states", "method": {"name": "r²SCAN, with Löwdin's projections of the states", "program": "our DFT code", "known_error": "In our tests on 61 crystals, our DFT code and VASP agreed within 0.05 eV on a centre and 1 point on a share nine times in ten, but another choice of orbitals often changes a share by 10 to 60% of itself, and typically moves a centre by 0.1 eV, or by 0.3 for an early metal's d and 0.7 for a metal's p."}, "notes": ["Our DFT code projects the states on free atoms' orbitals, made orthogonal by Löwdin's method, and our own script averages over energy, so counts and shares are approximate.", "A shell's centre is the mean energy of the middle 80% of its filled states, over all its element's atoms, and its marks are the means around their 10% and 90% points. Its count includes its share of the bonds, so a formally empty shell has one too.", "What a shell has below the lowest energy that is counted, as in the 2s bands of N, O and F, is left out, so its count can be short.", "Energies are from the Fermi level, and states are counted down to −12 eV, or −17 for As 4s. A shell may have gaps between its marks, so its centre is a mean and needn't be a level. Weight in a distant band can pull a mark far out, and the centre too.", "Densities of states are of both spins, and are converged to about 5%, except beside narrow peaks and in dips. Those at the Fermi level are averaged over about 0.1 eV, so beside a steep edge they take in its tail.", "The rest of the states lies in shells that aren't named, such as most elements' outer s, or in no orbital, as between the atoms. Most metals' empty p shells aren't projected on, so their neighbours' counts and shares take in part of that weight."], "values": {"filled_shells": {"Ti 3d": {"electrons_per_atom": 2.7, "centre_eV": -3.14, "lower_mark_eV": -7.1, "upper_mark_eV": -0.5}, "C 2p": {"electrons_per_atom": 3.4, "centre_eV": -3.43, "lower_mark_eV": -5.1, "upper_mark_eV": -2.3}, "As 4s": {"electrons_per_atom": 1.6, "centre_eV": -11.66, "lower_mark_eV": -13.3, "upper_mark_eV": -8.3}, "As 4p": {"electrons_per_atom": 3.7, "centre_eV": -3.72, "lower_mark_eV": -6.1, "upper_mark_eV": -1.0}, "N 2p": {"electrons_per_atom": 4.2, "centre_eV": -5.58, "lower_mark_eV": -6.9, "upper_mark_eV": -4.3}}, "states_at_the_fermi_level_per_eV_per_atom": 0.24, "mean_states_per_eV_per_atom_in_ranges_from_the_fermi_level": {"−1.5 to 0 eV": 0.32, "−0.3 to 0 eV": 0.25, "0 to 0.3 eV": 0.38, "0 to 1.5 eV": 0.6}, "shares_at_the_fermi_level_percent": {"Ti 3d": 85, "As 4p": 7, "N 2p": 3, "C 2p": 2, "the rest": 2}, "states_at_the_fermi_level_per_eV_per_atom_of_its_element": {"Ti 3d": 0.4, "C 2p": 0.031, "As 4s": 0.006, "As 4p": 0.11, "N 2p": 0.04}}, "structure": {"cell": {"a": 3.151, "c": 16.637}, "sites": [["Ti", "1a", 0, 0, 0], ["Ti", "1b", 0, 0, 0.5], ["Ti", "2d", "1/3", "2/3", 0.1351], ["Ti", "2d", "1/3", "2/3", 0.359], ["C", "2d", "1/3", "2/3", 0.5762], ["As", "2c", 0, 0, 0.2456], ["N", "2d", "1/3", "2/3", 0.9271]], "relaxed_in": "r²SCAN", "starting_structure": "a calculated one from the Open Quantum Materials Database"}, "ground_state": {"method": "r²SCAN", "program": "our DFT code", "energy_above_hull_meV_per_atom": 67, "magnetic_order": "none"}, "notes_on_the_results": {"notes": ["Within 1.5 eV of the Fermi level the density of states, per eV and atom and averaged over about 0.1 eV, is highest (1.05) at the upper end of that range. Within 1.5 eV of the Fermi level it is lowest (0.18) at −1.45 eV."]}, "run_times": {"this_property": ["Our DFT code, r²SCAN single point with density of states (12 atoms, 507 k-points, 2,304-point k-mesh for the density of states): 17 s on 16 vCPUs (AMD EPYC)."]}}